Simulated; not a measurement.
{"fragment": "H", "formula": "H", "covered_by": "CO*, 4 in the cell, or 3.9 a nm²", "face": "Ru(0001)", "about": "Part of a network of reactions for the thermal atomic layer deposition of Ru on itself. The slab was cut from the crystal at rev-vdW-DF2's lattice (a = 2.711, c = 4.276 Å), and is 6.4 Å thick, with its lowest 50% of atoms held. In rev-vdW-DF2's tests of this slab with Cl, CO and an adatom, a finer k-mesh than the energies' moved an energy of adsorption by up to 0.01 eV (0.5%), a wider cell (where the site was the same) by 0.01 eV (0.6%), and more held layers by 0.07 eV (3.3%), where the percentages are of those energies' mean size.", "method": "Plane-wave PAW DFT in our DFT code. rev-vdW-DF2 made the structures and vibrations, from starts that learned potentials proposed, and r²SCAN+rVV10, optB88-vdW and RPBE are single points on those structures. optB88-vdW is close kin to rev-vdW-DF2, so their agreement shows little. RPBE has no dispersion, so it binds large fragments too weakly, to the slab and to each other. A star marks what is adsorbed. Energies are electronic, with no zero-point energy unless they say so. PET-MAD ran with D3 dispersion. The slab is Ru64, with its lowest 32 atoms held, in a cell of 1.02 nm² by 22.5 Å, with a dipole correction. Its k-mesh is 2×2 shifted for structures and 3×3 shifted for energies, which are extrapolated from a Gaussian smearing of 0.2 eV. Each energy had a search for lower electronic states. rev-vdW-DF2's also tested for a magnet, and the other methods have spin only where it found one. In a bond or a structure the slab's atoms are marked (s) and the layer's (l), and z is from the slab's highest atom under the layer alone. Atoms count as bonded within 1.22 times the sum of their covalent radii plus 0.1 Å, and hollows of different stacking aren't told apart. Wavenumbers are with the slab held still, so by the reduced mass the stretch of a bond to one of its atoms is too low, by up to about half where that atom is much the lighter. The layer is held still too, so the stretch of a heavy atom's bond to one of its light atoms can be several times too low. The layer's copies are spectators, and whatever the equation names is added to them. Every structure has that same count, which stay whole on the slab but are arranged anew, and its energy is taken against the layer alone, as its own search arranged it, which needn't be the lowest way. What is added can squeeze the spectators into the rest of a small cell, which can cost more than on a wide face at this coverage. Only a metal atom that is added, bare or in a complex, may bond to spectators, and not if one of its ligands is their like. Any other bond to one counts as another species, and so as another step. Whether such a layer would form, or last at a process's temperature, isn't tested here.", "the_layer_alone_in_rev-vdW-DF2": {"copies_by_their_bonds": {"C to 1 Ru": 4}}, "known_errors": ["Against 9 binding energies of H, O and small molecules on Ru, Rh and Ir, derived from measurements, the mean absolute error was 0.33 eV (29% of the mean size) in rev-vdW-DF2, 0.49 (43%) in r²SCAN+rVV10, 0.33 (29%) in optB88-vdW and 0.29 (25%) in RPBE. In rev-vdW-DF2, all of them were too strong. RPBE's error is mostly that of NH₃ and two alkanes, which it binds too weakly or not at all. In rev-vdW-DF2, 7 differences between them of over 0.2 eV (0.61 on average) were 25% off, and 100% had the right sign. So rev-vdW-DF2 missed our pass mark (0.2 eV and 25%, with differences under 50% off and 85% right in sign). Trends between faces are barely tested. No measured case had a halogen, a precursor or a large ligand, or was on Mo or a compound.", "That check is of clean faces. Among spectators only two values were checked, water's binding among O on Ru and CO's barrier to burning among O on Rh (with 0.44 of a layer, against the measured 0.5), and the mean absolute error was 0.18 eV (20% of the mean size) in rev-vdW-DF2, 0.33 (37%) in r²SCAN+rVV10, 0.18 (21%) in optB88-vdW and 0.27 (30%) in RPBE. These are too few for a pass.", "A lower arrangement may exist. A fragment that is no step's reactant has seldom had such a start.", "Of 161 random states and tops on covered faces, a search twice as long from another seed found one lower by over 0.1 eV for 29 (18%), by 1.12 eV at most, and only a higher one for 25. It found one for 1 of the 2 that had none.", "In 14 random cases with no spin in the narrower cells, VASP's r²SCAN+rVV10 gave the saddles' heights over their two ends within 0.008 eV of this program's on average (1.0% of their mean size), and 0.04 eV at worst."], "search": "The learned potential PET-MAD relaxed 56 starts, and then 32 changes to the lowest. Another learned potential relaxed the lowest again. DFT relaxed 4 of the proposed structures.", "reaction": "0.5 H2(g) → H*", "its_energy_eV": {"covered": {"rev-vdW-DF2": -0.57, "r²SCAN+rVV10": -0.68, "optB88-vdW": -0.51, "RPBE": -0.4, "range": "0.28 eV, 52% of their mean size (0.17 eV without RPBE)", "signs": "agree"}, "clean": {"rev-vdW-DF2": -0.62, "r²SCAN+rVV10": -0.73, "optB88-vdW": -0.56, "RPBE": -0.47}}, "rise_from_the_clean_face_eV": {"rev-vdW-DF2": 0.05, "r²SCAN+rVV10": 0.05, "optB88-vdW": 0.05, "RPBE": 0.07, "range": "0.02 eV, of values near zero (0.00 eV without RPBE)", "signs": "agree"}, "in_rev-vdW-DF2": {"bonded": "H to 3 Ru", "bonded_on_the_clean_face": "H to 3 Ru", "bonds_to_the_slab_Å": {"H1–Ru(s)": [1.89, 1.89, 1.93]}, "bader_charge_e": -0.25, "work_function_eV": {"the_layer_alone": 5.94, "with_it": 5.94}, "wavenumbers_cm-1": "735 841 1117", "to_the_nearest_spectators_Å": ["H1–C(l) 3.32", "H1–C(l) 3.33", "H1–C(l) 4.23"], "structure_Å": "H1 0.00 0.00 0.97; Ru(s) 1.39 0.80 -0.11; Ru(s) 0.02 -1.55 -0.11; Ru(s) -1.34 0.79 -0.11; C(l) 2.77 -1.58 1.89; C(l) 0.00 3.20 1.89; C(l) -4.06 0.80 1.88"}, "run_times": ["a search for a fragment's layers with the learned potential PET-MAD (104 atoms): 2,716 s on 16 vCPUs (AMD EPYC).", "anneals by molecular dynamics, and relaxations with a learned potential, and not DFT (72 atoms): 202 s on one shared H100.", "relaxations with a learned potential, and not DFT, 2 runs (72 to 73 atoms): 1 to 2 s each on one shared H100.", "rev-vdW-DF2 relaxation of a slab in our DFT code, 8 runs (72 to 73 atoms): 74 to 271 s each on 16 vCPUs (AMD EPYC, Intel Xeon).", "rev-vdW-DF2 single point on a slab in our DFT code, with a search for lower electronic states, 3 runs (72 to 73 atoms): 20 to 312 s each on 16 vCPUs (AMD EPYC, Intel Xeon).", "a search for a fragment's poses with the learned potential PET-MAD (65 atoms): 41 s on 16 vCPUs (AMD EPYC).", "a search for a fragment's poses among spectators with the learned potential PET-MAD (73 atoms): 122 s on 16 vCPUs (AMD EPYC).", "r²SCAN+rVV10 single point on a slab in our DFT code, with a search for lower electronic states, 2 runs (72 to 73 atoms): 102 to 194 s each on 16 vCPUs (AMD EPYC).", "optB88-vdW single point on a slab in our DFT code, with a search for lower electronic states, 2 runs (72 to 73 atoms): 41 to 70 s each on 16 vCPUs (AMD EPYC, Intel Xeon).", "RPBE single point on a slab in our DFT code, with a search for lower electronic states, 2 runs (72 to 73 atoms): 32 s each on 16 vCPUs (AMD EPYC).", "rev-vdW-DF2 force constants of an adsorbate by finite differences in our DFT code (73 atoms): 217 s on 16 vCPUs (Intel Xeon)."]}